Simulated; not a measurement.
{"formula": "Rb3CeAc2S6", "space_group": "C2/m", "property": "magnetic ground state among collinear orders", "method": {"name": "r²SCAN+rVV10", "program": "dft", "known_error": "On compounds of Ce, Yb and the actinides in our tests, it told rightly whether a magnet has a net moment or is an antiferromagnet in 29 of 41, and gave moments to 30 of 43 that have no magnetic order."}, "notes": ["The moments are spins alone, and a site's is that within a sphere whose radius is about 0.4 of its atom's shortest bond.", "The values with spin–orbit coupling rest on a further run, with no atom moved and the spins started along c. All the others leave it out. A small change in Ce's spin doesn't show that the coupling matters little.", "r²SCAN leaves the 4f electron of trivalent Ce at the Fermi level, which can make an insulator a metal. A partly filled 4f shell has several states in r²SCAN, and a calculation can end in one that is up to 0.1 eV per atom above the lowest.", "The moment on Ce is the spin alone, without the orbital moment, which opposes the spin and is usually larger."], "caution": "Some of these results are doubtful; see the notes after them.", "structure": {"cell": {"a": 7.573, "b": 13.116, "c": 8.024, "beta": 108.35}, "sites": [["Rb", "2a", 0, 0, 0], ["Rb", "4g", 0, 0.3329, 0], ["Ce", "2d", 0, 0.5, 0.5], ["Ac", "4h", 0, 0.1666, 0.5], ["S", "4i", 0.2449, 0, 0.7041], ["S", "8j", 0.2298, 0.3383, 0.7043]], "relaxed_in": "r²SCAN+rVV10", "starting_structure": "a calculated one from the Alexandria database"}, "values": {"magnetic_order": "ferromagnetic", "kind_of_order_is_decided_in_this_method": false, "net_moment_μB_per_formula_unit": 1.0, "magnetisation_T": 0.031, "site_moments_μB": {"Ce": 1.0}, "with_spin_orbit": {"sizes_of_spin_moments_μB": {"Ce": 0.99}, "net_spin_moment_μB_per_formula_unit": 0.99}, "without_it_on_the_same_k_points": {"sizes_of_spin_moments_μB": {"Ce": 1.0}, "net_spin_moment_μB_per_formula_unit": 1.0}, "list_of_orders": [{"order": "spins opposed in none of the Ce–Ce pairs at 7.57 Å and all at 8.02 Å", "energy_meV_per_magnetic_atom": 0.0}, {"order": "parallel spins", "energy_meV_per_magnetic_atom": 0}, {"order": "spins opposed in 2/3 of the Ce–Ce pairs at 7.57 Å and all at 8.02 Å", "energy_meV_per_magnetic_atom": 0.1}, {"order": "spins opposed in 2/3 of the Ce–Ce pairs at 7.57 Å and none at 8.02 Å", "energy_meV_per_magnetic_atom": 0.1}]}, "ground_state": {"method": "r²SCAN+rVV10", "program": "dft", "energy_above_hull_meV_per_atom": 4}, "notes_on_the_results": {"notes": ["By their coarse meshes of k-points, the list's energies can be several meV off.", "The magnetic order is undecided, since the lowest states are too close to rank with confidence. One of them has opposed spins and no net moment, and the values are for another. The spins lie 7.6 Å or more apart and hardly couple, so they would be paramagnetic at all but the lowest temperatures.", "This is the lowest state found from seven collinear starts. The list's distances and energies, per Ce, are from rougher runs with fewer k-points, on the structure relaxed from parallel spins. With the full k-points, and relaxed only where that promised a gain, the best other state lies within 0.1 meV per Ce of it. The list leaves out the state without moments, which lies at +680.", "Beside the open 4f shell of trivalent Ce, the gap in r²SCAN+rVV10 usually opens at the 4f levels, and one of this size was typically a third of HSE06's in our tests."]}}